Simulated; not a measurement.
{"formula": "Y4PdPSe2", "space_group": "P2/m", "property": "orbital make-up of the electronic states", "method": {"name": "r²SCAN, with Löwdin's projections of the states", "program": "our DFT code", "known_error": "In our tests on 61 crystals, our DFT code and VASP agreed within 0.05 eV on a centre and 1 point on a share nine times in ten, but another choice of orbitals often changes a share by 10 to 60% of itself, and typically moves a centre by 0.1 eV, or by 0.3 for an early metal's d and 0.7 for a metal's p."}, "notes": ["Our DFT code projects the states on free atoms' orbitals, made orthogonal by Löwdin's method, and our own script averages over energy, so counts and shares are approximate.", "A shell's centre is the mean energy of the middle 80% of its filled states, over all its element's atoms, and its marks are the means around their 10% and 90% points. Its count includes its share of the bonds, so a formally empty shell has one too.", "Energies are from the Fermi level, and states are counted down to −12 eV, or −17 for Y 4d, P 3p and Se 4p. A shell may have gaps between its marks, so its centre is a mean and needn't be a level. Weight in a distant band can pull a mark far out, and the centre too.", "Densities of states are of both spins, and are converged to about 5%, except beside narrow peaks and in dips. Those at the Fermi level are averaged over about 0.1 eV, so beside a steep edge they take in its tail.", "The rest of the states lies in shells that aren't named, such as most elements' outer s, or in no orbital, as between the atoms. Most metals' empty p shells aren't projected on, so their neighbours' counts and shares take in part of that weight.", "The d shell of Y is wide enough to take in part of the neighbours' states, so its weight in the filled states and at the Fermi level can be too high.", "These states are calculated without spin–orbit coupling, which would split Se 4p."], "structure": {"cell": {"a": 7.052, "b": 4.028, "c": 7.108, "beta": 108.93}, "sites": [["Y", "2m", 0.2603, 0, 0.7661], ["Y", "2n", 0.2482, 0.5, 0.2361], ["Pd", "1a", 0, 0, 0], ["P", "1e", 0.5, 0.5, 0], ["Se", "1f", 0, 0.5, 0.5], ["Se", "1g", 0.5, 0, 0.5]], "relaxed_in": "r²SCAN", "starting_structure": "a calculated one from the Alexandria database"}, "values": {"filled_shells": {"Y 4d": {"electrons_per_atom": 2.0, "centre_eV": -3.0, "lower_mark_eV": null, "upper_mark_eV": -0.2}, "Pd 4d": {"electrons_per_atom": 9.3, "centre_eV": -3.58, "lower_mark_eV": -4.1, "upper_mark_eV": -3.0}, "P 3p": {"electrons_per_atom": 4.0, "centre_eV": -3.14, "lower_mark_eV": -4.4, "upper_mark_eV": -2.4}, "Se 4p": {"electrons_per_atom": 4.6, "centre_eV": -4.59, "lower_mark_eV": -5.6, "upper_mark_eV": -3.2}}, "states_at_the_fermi_level_per_eV_per_atom": 0.52, "mean_states_per_eV_per_atom_in_ranges_from_the_fermi_level": {"−1.5 to 0 eV": 0.25, "−0.3 to 0 eV": 0.62, "0 to 0.3 eV": 0.5, "0 to 1.5 eV": 0.52}, "shares_at_the_fermi_level_percent": {"Y 4d": 79, "Pd 4d": 3, "Se 4p": 3, "P 3p": 2, "the rest": 13}, "states_at_the_fermi_level_per_eV_per_atom_of_its_element": {"Y 4d": 0.82, "Pd 4d": 0.12, "P 3p": 0.079, "Se 4p": 0.053}}, "ground_state": {"method": "r²SCAN", "program": "our DFT code", "energy_above_hull_meV_per_atom": 78, "magnetic_order": "none"}, "notes_on_the_results": {"notes": ["Part of Y 4d lies far down, among the s bands, which pull its lower mark down to −8.3 eV, so that isn't given as a value.", "Within 1.5 eV of the Fermi level the density of states, per eV and atom and averaged over about 0.1 eV, is highest (0.74) at −0.30 eV. It stays above half of that from −0.53 to +0.68 eV. Unaveraged, it is under 0.002, as in a gap or a very light band, from about −2.03 to −0.98 eV."]}, "run_times": {"this_property": ["Our DFT code, r²SCAN single point with density of states (8 atoms, 324 k-points, 1,600-point k-mesh for the density of states): 24 s on 16 vCPUs (AMD EPYC)."]}}